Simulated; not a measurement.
{"title": "A matched pair for the selective deposition of Ru: Ru(dmbd)(CO)₃, with no inhibitor, on oxidised W and on SiOCH", "precursor": "Ru(dmbd)(CO)₃ [tricarbonyl(2,3-dimethylbutadiene)ruthenium]", "co-reactant": "H₂ [hydrogen]", "series": ["Selective deposition: Ru(dmbd)(CO)₃ [tricarbonyl(2,3-dimethylbutadiene)ruthenium], with no inhibitor, on two surfaces. The first is each member in turn, and the second is methylated amorphous SiO₂ (a model of SiOCH), with 2.8 Si–CH₃ and 1.4 OH per nm²"], "method": "Plane-wave PAW DFT, on periodic slabs. Learned potentials quenched any glass and proposed the poses and paths, and r²SCAN+rVV10 refined the lowest, so it gives the structures, bond lengths and charges. The other functionals' energies are single points on those structures, with hybrids only where the slab has a gap. A lower pose or path may exist, and only a few sorts of first reaction were searched.", "known_errors": "Such calculations failed our test of whether they predict a measured selectivity. A kinetic rule, which we fixed beforehand, turned their energies into a call of growth on one surface, on the other, or with no selectivity. It was right for 22 of 50 published cases (44%), where always saying “no selectivity” is right for 25. Of the 25 selective cases it got 6 and had 3 backwards, and it called 9 of the other 25 selective. Where all the functionals agreed it was right for 19 of 38. On 24 further cases it got 11, as does that same guess. This tests the slabs, the energies and that rule together, and says nothing of any one energy's accuracy. The simpler comparisons of rates that are given here weren't tested themselves, and neither they nor the methods' agreement should be read as a forecast of whether or where a film grows. Each surface is one small, ideal patch, which is taken to stay as it is. A rate is that of the most reactive site that was found, however scarce, so a face with few such sites can seem as reactive as one with many. Steps, grain boundaries, dirt, later reactions, the precursor's decomposition in the gas and the growth of nuclei are left out, so a ratio of first steps' rates isn't a film's selectivity. This method's transition states missed our check against measurements: r²SCAN+rVV10 put 18 of 19, mostly of small molecules on silicon and metals, lower against the gas than experiments do, and was off by 0.38 eV on average (76% of their mean size, or 3.7 decades in a rate at 250 °C), and rev-vdW-DF2 by 0.30 eV (59%). A second check judged r²SCAN+rVV10's mean errors by pass marks that we fixed beforehand. Its measurements are mostly of small molecules, and its desorptions mostly of weakly bound ones, near 200 K. The 55 free-energy barriers to desorption from metals were 22% off, mostly too high, which passes, but is no better than guessing one value for all (rev-vdW-DF2 was 30% off, mostly too low, and misses). Without Au and Ag r²SCAN+rVV10's error is 32%, which would miss. The 31 on bare oxides and graphite were 18% off, which passes (rev-vdW-DF2 was 29% off, and misses). The 20 prefactors of desorption were 1.5 decades off, mostly too high, which only just passes, but is no better than guessing one value for all. The 16 free-energy barriers to a first reaction on metals were 26% off, mostly too low, which misses (rev-vdW-DF2 was 26% off, mostly too low, and misses). The 14 free-energy barriers to a layer's decomposition on metals were 51% off, mostly too high, which misses, and is no better than guessing one value for all (rev-vdW-DF2 was 50% off, and misses). The worst was four times too high, in a perfect layer that left its fragments no free site, and 3 more layers gave no value. The 10 chances that a precursor reacts at a collision were 4.2 decades off, too high in 8, which misses, and is no better than guessing one value for all (rev-vdW-DF2 was 4.0 decades off, too high in 8, and misses). About half of those references are our estimates from the dose that saturates a face, whereas the calculation is for its best site. The 12 chances that H₂ or CH₄ reacts at a collision with a metal were 1.6 decades off, too high in 12, which passes (rev-vdW-DF2 was 1.0 decades off, too high in 10, and passes). The 43 full layers' densities were 27% off, which misses. On metals the outcome was right for 42 of 43 molecules that react on heating, and 18 of 27 that leave whole, which misses. Another 5 of its slowest cases hadn't ended. No rate was checked for a precursor of Mo, Ru or Hf, on a native oxide, or for any precursor on a layer. The SiOCH slab may not be in its lowest form. ", "definitions": "Energies are electronic ones, in eV, with no zero-point term. A binding energy, a top and a reaction energy count from the surface and the molecule apart, and are negative where they lie lower. A reaction's top is its highest saddle, or what stands in for one, and its products may lie higher still. Its barrier is that top above the whole molecule's bound state, as it's given. No barrier was searched between that state and the gas or a path's start, so the desorption barrier is taken as the binding's size. A reaction's values are those of the site where its path was followed, and its product may lie lower at another. A table of the fastest reaction's rates takes each method's own fastest at each temperature. A star marks what is bound to the surface, and ·H a molecule or ligand that has taken up a hydrogen.", "rates": {"about": "Rates are by transition-state theory, from each named method's energies on r²SCAN+rVV10's structures, with a value for each temperature. The spread is the range of the methods' logarithms. rev-vdW-DF2 and optB88-vdW are close kin, so their agreement shows little. Gases are ideal, with their translation, rigid rotation, symmetry number and spin. Calculated vibrations are r²SCAN+rVV10's harmonic ones, of the whole molecule and of the surface's light atoms that it engages. A small imaginary one counts as real, and any under 50 cm⁻¹ is raised to that. Estimated vibrations come from a rule of ours, which turns a gas's rigid motions into soft vibrations and is fitted to calculated ones, so their prefactors are only typical ones. On 919 calculated states, most of them outside that fit, it misses the free energy's thermal part by 12% on average (about 13-fold in a rate at 280 °C), and by far more with bulky ligands, so it's shifted to match a like calculated state where there is one. Where H₂ meets a precursor's fragment, the estimate for a top or an added product is instead the median of the like calculated ones, which misses those by 7% on average. Every site is taken to cover 0.2 nm², to match the calculated one, to ignore its neighbours and to trap each molecule that strikes it while it's empty. Desorption follows from that by detailed balance. “At once” marks a constant over kT/h, about 10¹³ s⁻¹, where this theory fails and no spread is given. A reaction's rate is how fast an unreacted site is converted for good, if that were its only reaction. A product can fall back until its by-product leaves, or until a further step uses it up, which is assumed to take a second. Only the time that a site spends unreacted is counted, so a rate can exceed that step's. The rate includes the wait for a molecule, so it can't exceed the collisions, and methods that all reach that limit may still differ on the barrier. Tunnelling, other conformers and a weakly bound molecule's free gliding are left out, so the spread isn't the whole error. These are single steps on an ideal face, and not rates of growth.", "celsius": [150, 250, 350], "pressures_Pa": {"precursor": 10, "co-reactant": 100}}, "surfaces": {"oxidised W": {"is": "amorphous WO₃ with 4.1 OH per nm² (a model of tungsten's native oxide)", "note": "This is one patch of 1.5 nm² of one glass, whose sites differ from each other and from other patches'. All of its W is W(VI), where a real native oxide has lower oxides and the metal beneath it, which can take or give electrons.", "slab's_band_edges_from_the_vacuum_eV": {"r²SCAN+rVV10": {"highest_filled": -8.19, "lowest_empty": -5.36}, "HSE06-D3(BJ)": {"highest_filled": -8.97, "lowest_empty": -5.14}}}, "SiOCH": {"is": "methylated amorphous SiO₂ (a model of SiOCH), with 2.8 Si–CH₃ and 1.4 OH per nm²", "note": "This is one patch of 1.5 nm² of one glass, whose sites differ from each other and from other patches'. It has strained small rings, and hollows about 5 Å deep. Its methyls are all on top, where a real low-k film also has them inside, and often pores.", "slab's_band_edges_from_the_vacuum_eV": {"r²SCAN+rVV10": {"highest_filled": -7.73, "lowest_empty": -1.43}, "HSE06-D3(BJ)": {"highest_filled": -8.57, "lowest_empty": -1.24}}}}, "precursor_on_the_clean_surfaces": {"oxidised W": {"cell": "1.46 nm², 105 atoms before the gas, 1×1 k-points and 540 eV", "doubts": ["Some of these results are doubtful; see the notes after them."], "whole_molecule": {"held_by": "2 hydrogen bonds between its O and the face's H", "shortest_distances_Å": {"its O to the face's H": 1.84}, "bader_charge_of_the_bound_molecule_e": 0.03, "binding_energy_eV": {"r²SCAN+rVV10": -0.84, "rev-vdW-DF2": -0.7, "optB88-vdW": -1.0, "HSE06-D3(BJ)": -0.7, "spread": "0.30 eV (36%)"}, "vibrations": "calculated", "desorption": {"log10_prefactor_per_second_at_250_C": 18.3, "log10_rate_constant_per_second": {"r²SCAN+rVV10": [9.6, 11.3, 12.4], "rev-vdW-DF2": [11.2, 12.6, "at once"], "optB88-vdW": [7.7, 9.7, 11.1], "HSE06-D3(BJ)": [11.2, 12.6, "at once"], "spread": [3.5, 2.9, null]}}}, "fastest_reaction_by_r²SCAN+rVV10_at_250_C": {"equation": "O–H* + Ru(dmbd)(CO)₃ → O–Ru(CO)₃(dmbd·H)*", "doubts": ["Some of these results are doubtful; see the notes after them."], "sort": "addition of the face's O–H to its dmbd ligand and its Ru", "lengths_at_its_top_Å": {"O–H, parting": 1.32, "H–C, forming": 1.4, "Ru–O, forming": 3.19}, "bader_charge_of_the_gas's_atoms_at_its_end_e": 0.76, "barrier_eV": {"r²SCAN+rVV10": 0.75, "rev-vdW-DF2": 0.75, "optB88-vdW": 0.85, "HSE06-D3(BJ)": 0.54, "spread": "0.31 eV (41%)"}, "top_eV": {"r²SCAN+rVV10": -0.09, "rev-vdW-DF2": 0.05, "optB88-vdW": -0.15, "HSE06-D3(BJ)": -0.16, "spread": "0.21 eV"}, "reaction_energy_eV": {"r²SCAN+rVV10": -0.98, "rev-vdW-DF2": -0.7, "optB88-vdW": -1.02, "HSE06-D3(BJ)": -0.85, "spread": "0.32 eV (33%)"}, "vibrations": "calculated", "log10_prefactor_per_second_at_250_C": 12.8, "notes_on_the_results": {"doubts": ["By r²SCAN+rVV10 at 250 °C its product mostly falls back, so its rate rests on the assumed further step, and would be higher if that is quicker.", "A path with a saddle 0.16 eV lower was passed over, for its poorer product or its other stages."]}}, "log10_rate_of_the_fastest_reaction_per_site_per_second": {"r²SCAN+rVV10": [-4.9, -6.9, -7.6], "rev-vdW-DF2": [-8.3, -9.6, -8.9], "optB88-vdW": [-4.5, -6.5, -5.8], "HSE06-D3(BJ)": [-6.5, -8.2]}, "other_reactions": [{"equation": "Ru(dmbd)(CO)₃ → Ru(dmbd)(CO)₂* + CO", "r²SCAN+rVV10": {"top_eV": 0.76, "reaction_energy_with_the_by_product_in_the_gas_eV": 0.84}, "notes_on_the_results": {"doubts": ["A path with a saddle 0.90 eV lower was passed over, for its poorer product or its other stages."]}}, {"equation": "Ru(dmbd)(CO)₃ → C₉H₉O₃Ru* + H*, by C–H scission", "r²SCAN+rVV10": {"top_eV": 1.17, "reaction_energy_eV": 0.67}, "notes_on_the_results": {"doubts": ["At 250 °C its product mostly falls back."]}}], "notes_on_the_results": {"doubts": ["D3's coefficients for W switch near these structures, by a step of about 0.13 eV for each such atom, so HSE06-D3(BJ)'s values are less sure."]}}, "SiOCH": {"cell": "1.45 nm², 109 atoms before the gas, 1×1 k-points and 540 eV", "whole_molecule": {"held_by": "1 hydrogen bond between its O and the face's H", "shortest_distances_Å": {"its O to the face's H": 2.14}, "bader_charge_of_the_bound_molecule_e": 0.0, "binding_energy_eV": {"r²SCAN+rVV10": -0.69, "rev-vdW-DF2": -0.59, "optB88-vdW": -0.89, "HSE06-D3(BJ)": -0.77, "ωB97M-V": -0.72, "spread": "0.30 eV (43%)"}, "vibrations": "calculated", "desorption": {"log10_rate_constant_per_second": {"r²SCAN+rVV10": [11.8, "at once", "at once"], "rev-vdW-DF2": [12.9, "at once", "at once"], "optB88-vdW": [9.3, 11.1, 12.3], "HSE06-D3(BJ)": [10.8, 12.3, "at once"], "ωB97M-V": [11.3, 12.7, "at once"], "spread": [3.6, null, null]}}}, "fastest_reaction_by_r²SCAN+rVV10_at_250_C": {"equation": "O–H* + Ru(dmbd)(CO)₃ → O–Ru(CO)₃(dmbd·H)*", "doubts": ["Some of these results are doubtful; see the notes after them."], "sort": "addition of the face's O–H to its dmbd ligand and its Ru", "lengths_at_its_top_Å": {"O–H, parting": 1.56, "H–C, forming": 1.22, "Ru–O, forming": 2.97}, "bader_charge_of_the_gas's_atoms_at_its_end_e": 0.7, "barrier_eV": {"r²SCAN+rVV10": 1.22, "rev-vdW-DF2": 1.19, "optB88-vdW": 1.19, "HSE06-D3(BJ)": 1.28, "ωB97M-V": 1.23, "spread": "0.09 eV (7%)"}, "top_eV": {"r²SCAN+rVV10": 0.53, "rev-vdW-DF2": 0.6, "optB88-vdW": 0.3, "HSE06-D3(BJ)": 0.51, "ωB97M-V": 0.5, "spread": "0.30 eV (57%)"}, "reaction_energy_eV": {"r²SCAN+rVV10": -0.7, "rev-vdW-DF2": -0.55, "optB88-vdW": -0.91, "HSE06-D3(BJ)": -0.66, "ωB97M-V": -0.73, "spread": "0.36 eV (51%)"}, "vibrations": "calculated", "log10_prefactor_per_second_at_250_C": 12.1, "notes_on_the_results": {"doubts": ["By r²SCAN+rVV10 at 250 °C its product mostly falls back, so its rate rests on the assumed further step, and would be higher if that is quicker.", "A path with a saddle 0.34 eV lower was passed over, for its poorer product or its other stages."]}}, "log10_rate_of_the_fastest_reaction_per_site_per_second": {"r²SCAN+rVV10": [-9.1, -9.5, -9.6], "rev-vdW-DF2": [-10.1, -10.9, -9.9], "optB88-vdW": [-6.3, -7.4, -7.6], "HSE06-D3(BJ)": [-9.0, -9.9, -9.7], "ωB97M-V": [-8.7, -9.1, -9.5], "spread": [3.8, 3.5, 2.3]}, "other_reactions": [{"equation": "Ru(dmbd)(CO)₃ → Ru(dmbd)(CO)₂* + CO", "r²SCAN+rVV10": {"top_eV": 0.94, "reaction_energy_with_the_by_product_in_the_gas_eV": 1.06}}]}}, "co_reactant_on_the_clean_surface": {"oxidised W": {"cell": "1.46 nm², 105 atoms before the gas, 1×1 k-points and 540 eV", "doubts": ["Some of these results are doubtful; see the notes after them."], "whole_molecule": {"held_by": "no bond or hydrogen bond, going by distances", "shortest_distances_Å": {"its H to the face's H": 2.03}, "bader_charge_of_the_bound_molecule_e": 0.01, "binding_energy_eV": {"r²SCAN+rVV10": -0.1, "rev-vdW-DF2": -0.09, "optB88-vdW": -0.11, "HSE06-D3(BJ)": -0.12, "ωB97M-V": -0.1, "spread": "0.03 eV (30%)"}, "vibrations": "calculated", "desorption": {"log10_rate_constant_per_second": {"r²SCAN+rVV10": ["at once", "at once", "at once"], "rev-vdW-DF2": ["at once", "at once", "at once"], "optB88-vdW": ["at once", "at once", "at once"], "HSE06-D3(BJ)": [12.9, 13.0, 13.0], "ωB97M-V": ["at once", "at once", "at once"]}}}, "fastest_reaction_by_r²SCAN+rVV10_at_250_C": {"equation": "OH* + H₂ → H* + H₂O", "doubts": ["Some of these results are doubtful; see the notes after them."], "sort": "condensation of its H–H with the face's O–H group", "lengths_at_its_top_Å": {"H–H, parting": 0.91, "H–O, forming": 1.34, "W–H, forming": 1.92}, "barrier_eV": {"rev-vdW-DF2": 1.65, "optB88-vdW": 1.72, "HSE06-D3(BJ)": 1.66, "ωB97M-V": 1.85}, "top_eV": {"rev-vdW-DF2": 1.56, "optB88-vdW": 1.61, "HSE06-D3(BJ)": 1.53, "ωB97M-V": 1.75}, "reaction_energy_with_the_by_product_in_the_gas_eV": {"r²SCAN+rVV10": 1.24, "rev-vdW-DF2": 1.17, "optB88-vdW": 1.23, "HSE06-D3(BJ)": 0.98, "ωB97M-V": 1.02, "spread": "0.26 eV (21%)"}, "vibrations": "calculated and estimated", "notes_on_the_results": {"doubts": ["A constrained structure stands in for its transition state, so its rate is rough."]}}, "other_reactions": [{"equation": "H₂ → H* + H*", "r²SCAN+rVV10": {"top_eV": 1.65, "reaction_energy_eV": 0.95}, "notes_on_the_results": {"doubts": ["At 250 °C its product mostly falls back."]}}], "notes_on_the_results": {"doubts": ["D3's coefficients for W switch near these structures, by a step of about 0.12 eV for each such atom, so HSE06-D3(BJ)'s values are less sure."]}}}, "co_reactant_on_what_the_precursor_leaves_at_250_C": {"oxidised W": {"the_fragment": "It's the product of O–H* + Ru(dmbd)(CO)₃ → O–Ru(CO)₃(dmbd·H)*. The fragment is taken as given. By r²SCAN+rVV10 at 250 °C and 10 Pa it forms at 10^-0.5 s⁻¹ for each site, and falls back at 10^6.4 s⁻¹. ·H₂ marks a ligand that has taken up two hydrogens. An atom that is called the face's may be the fragment's.", "cell": "1.46 nm², 128 atoms before the gas, 1×1 k-points and 540 eV", "doubts": ["Some of these results are doubtful; see the notes after them."], "whole_molecule": {"held_by": "no bond or hydrogen bond, going by distances", "shortest_distances_Å": {"its H to the face's H": 2.2}, "bader_charge_of_the_bound_molecule_e": 0.01, "binding_energy_eV": {"r²SCAN+rVV10": -0.11, "rev-vdW-DF2": -0.12, "optB88-vdW": -0.16, "HSE06-D3(BJ)": -0.15, "ωB97M-V": -0.11, "spread": "0.05 eV (45%)"}, "vibrations": "calculated", "desorption": {"log10_prefactor_per_second_at_250_C": 13.1, "log10_rate_constant_per_second": {"r²SCAN+rVV10": ["at once", 13.0, 13.0], "rev-vdW-DF2": [12.8, 12.9, 12.9], "optB88-vdW": [12.4, 12.5, 12.6], "HSE06-D3(BJ)": [12.4, 12.5, 12.6], "ωB97M-V": [12.9, 12.9, 13.0], "spread": [null, 0.5, 0.4]}}}, "fastest_reaction_by_r²SCAN+rVV10_at_250_C": {"equation": "Ru(CO)₃(dmbd·H)* + H₂ → RuH(CO)₃* + dmbd·H₂", "doubts": ["Some of these results are doubtful; see the notes after them."], "sort": "transfer of its hydrogen to the fragment's dmbd·H", "lengths_at_its_top_Å": {"H–H, parting": 1.05, "H–C, forming": 1.55, "Ru–H, forming": 1.69}, "barrier_eV": {"r²SCAN+rVV10": 1.15, "rev-vdW-DF2": 1.19, "optB88-vdW": 1.21, "HSE06-D3(BJ)": 0.96, "spread": "0.25 eV (22%)"}, "top_eV": {"r²SCAN+rVV10": 1.05, "rev-vdW-DF2": 1.07, "optB88-vdW": 1.06, "HSE06-D3(BJ)": 0.81, "spread": "0.26 eV (25%)"}, "desorption_barrier_of_the_by_product_eV": "The products lie under 0.1 eV higher apart than where the path ended, which may be a strained state.", "vibrations": "calculated", "log10_prefactor_per_second_at_250_C": 12.1, "notes_on_the_results": {"doubts": ["A stretch of its way has no located saddle, and a higher one may lie there."]}}, "log10_rate_of_the_fastest_reaction_per_site_per_second": {"r²SCAN+rVV10": [-8.0, -5.5, -3.8], "rev-vdW-DF2": [-8.2, -5.5, -3.5], "optB88-vdW": [-7.4, -4.6, -2.8], "HSE06-D3(BJ)": [-5.1, -3.2, -1.9], "spread": [3.1, 2.3, 1.9]}, "other_reactions": [{"equation": "Ru(CO)₃(dmbd·H)* + H₂ → RuH(CO)₃(dmbd·H)* + H*, with that H on an atom that held the fragment, and then RuC₉H₁₂O₃ leaves to the gas", "doubts": ["Some of these results are doubtful; see the notes after them."], "r²SCAN+rVV10": {"top_eV": 1.08}, "notes_on_the_results": {"doubts": ["Its top has no imaginary vibration among the atoms that were moved, so it's very flat, or needs more of the face to move.", "Its by-product was taken away and the rest relaxed. A short scan of any bond that held it met nothing harder than the reaction itself, but no saddle was searched for, so the rate is an upper limit."]}}, {"equation": "Ru(CO)₃(dmbd·H)* + H₂ → Ru(CO)₂(dmbd·H)(H₂)* + CO", "doubts": ["Some of these results are doubtful; see the notes after them."], "r²SCAN+rVV10": {"top_eV": 1.33}, "notes_on_the_results": {"doubts": ["Its saddle is very loose, or another motion's."]}}], "notes_on_the_results": {"doubts": ["D3's coefficients for W switch near these structures, by a step of about 0.12 eV for each such atom, so HSE06-D3(BJ)'s values are less sure."]}}, "SiOCH": {"the_fragment": "It's the product of O–H* + Ru(dmbd)(CO)₃ → O–Ru(CO)₃(dmbd·H)*. The fragment is taken as given. By r²SCAN+rVV10 at 250 °C and 10 Pa it forms at 10^-7.8 s⁻¹ for each site, and falls back at 10^1.6 s⁻¹. ·H₂ marks a ligand that has taken up two hydrogens. An atom that is called the face's may be the fragment's.", "cell": "1.45 nm², 132 atoms before the gas, 1×1 k-points and 540 eV", "whole_molecule": {"held_by": "no bond or hydrogen bond, going by distances", "shortest_distances_Å": {"its H to the face's O": 2.68}, "bader_charge_of_the_bound_molecule_e": 0.0, "binding_energy_eV": {"r²SCAN+rVV10": -0.07, "rev-vdW-DF2": -0.08, "optB88-vdW": -0.1, "HSE06-D3(BJ)": -0.08, "ωB97M-V": -0.08, "spread": "0.03 eV"}, "vibrations": "calculated", "desorption": {"log10_prefactor_per_second_at_250_C": 12.6, "log10_rate_constant_per_second": {"r²SCAN+rVV10": [12.8, 12.8, 12.7], "rev-vdW-DF2": [12.7, 12.7, 12.7], "optB88-vdW": [12.4, 12.5, 12.5], "HSE06-D3(BJ)": [12.7, 12.7, 12.6], "ωB97M-V": [12.7, 12.7, 12.7], "spread": [0.4, 0.3, 0.2]}}}, "fastest_reaction_by_r²SCAN+rVV10_at_250_C": {"equation": "Ru(CO)₃(dmbd·H)* + H₂ → RuH(CO)₃* + dmbd·H₂", "doubts": ["Some of these results are doubtful; see the notes after them."], "sort": "transfer of its hydrogen to the fragment's dmbd·H", "lengths_at_its_top_Å": {"H–H, parting": 1.06, "H–C, forming": 1.55, "Ru–H, forming": 1.7}, "barrier_eV": {"r²SCAN+rVV10": 1.05, "rev-vdW-DF2": 1.06, "optB88-vdW": 1.09, "HSE06-D3(BJ)": 0.91, "ωB97M-V": 1.07, "spread": "0.18 eV (17%)"}, "top_eV": {"r²SCAN+rVV10": 0.98, "rev-vdW-DF2": 0.98, "optB88-vdW": 0.98, "HSE06-D3(BJ)": 0.82, "ωB97M-V": 0.99, "spread": "0.17 eV (17%)"}, "the_same_with_the_product_settled_to_a_lower_form_which_the_rates_do_not_use_eV": {"r²SCAN+rVV10": 0.75, "rev-vdW-DF2": 0.75, "optB88-vdW": 0.87, "HSE06-D3(BJ)": 0.5, "ωB97M-V": 0.71, "spread": "0.37 eV (49%)"}, "desorption_barrier_of_the_by_product_eV": {"r²SCAN+rVV10": 0.79, "rev-vdW-DF2": 0.71, "optB88-vdW": 0.96, "HSE06-D3(BJ)": 0.74, "ωB97M-V": 0.87, "spread": "0.25 eV (32%)"}, "vibrations": "calculated", "log10_prefactor_per_second_at_250_C": 11.5, "notes_on_the_results": {"doubts": ["A stretch of its way has no located saddle, and a higher one may lie there."]}}, "log10_rate_of_the_fastest_reaction_per_site_per_second": {"r²SCAN+rVV10": [-7.3, -4.9, -3.1], "rev-vdW-DF2": [-7.3, -4.8, -2.8], "optB88-vdW": [-6.9, -4.2, -2.4], "HSE06-D3(BJ)": [-5.4, -3.5, -2.1], "ωB97M-V": [-5.7, -3.1, -1.3], "spread": [1.9, 1.8, 1.8]}, "other_reactions": [{"equation": "Ru(CO)₃(dmbd·H)* + H₂ → RuH(CO)₃(dmbd·H)* + H*, with that H on an atom that held the fragment", "r²SCAN+rVV10": {"top_eV": 1.14, "reaction_energy_eV": 0.38}, "notes_on_the_results": {"doubts": ["At 250 °C its product mostly falls back."]}}, {"equation": "Ru(CO)₃(dmbd·H)* + H₂ → Ru(CO)₂(dmbd·H)(H₂)* + CO", "doubts": ["Some of these results are doubtful; see the notes after them."], "r²SCAN+rVV10": {"top_eV": 1.34}, "notes_on_the_results": {"doubts": ["Its saddle is very loose, or another motion's."]}}]}}, "comparison": {"about": "These are calculated steps on ideal slabs, and no forecast of whether or where a film grows, even where the methods agree. A rule that we built on such steps called 22 of 50 published cases of selective deposition rightly (44%), where always saying “no selectivity” gets 25. What follows comes from the same states as the rates above. The precursor's uptake is how often an empty site gains it for at least a second. Where the bound molecule stays that long, every collision is assumed to count, less any that a calculated saddle before that state turns back. Otherwise it's the collisions times the chance of its likeliest reaction that leaves its central atom there. It has a range where a product can fall back or carry that atom off, or where the whole molecule, if it ignored its neighbours, would fill most sites but leaves within a second, as the further step that uses that state up takes a second or no time. Where r²SCAN+rVV10 has a by-product leave within that second, its calculated exit is the further step, and gives no range.", "log10_of_the_precursor's_uptake_on_oxidised W_over_that_on_SiOCH": {"r²SCAN+rVV10": ["4.2 to 8.9", "1.0 to 9.0", "-0.6 to 9.0"], "rev-vdW-DF2": ["1.8 to 8.3", "-1.2 to 9.1", "-1.4 to 8.2"], "optB88-vdW": ["1.9 to 6.7", "-1.0 to 7.4", "-0.7 to 7.4"], "HSE06-D3(BJ)": ["2.5 to 9.6", "-0.5 to 10.0", "-1.2 to 9.6"], "spread": [2.9, 2.6, 2.2]}, "at_250_C": "By r²SCAN+rVV10, on oxidised W the precursor is taken up by reacting (O–H* + Ru(dmbd)(CO)₃ → O–Ru(CO)₃(dmbd·H)*), at about 10^-7 s⁻¹, or at about 10^0 s⁻¹ if that product, which can fall back, is used up at once. On oxidised W that reaction may have an easier way than the one that is given, so the rate may be too low. On SiOCH the precursor is taken up by reacting (O–H* + Ru(dmbd)(CO)₃ → O–Ru(CO)₃(dmbd·H)*), at about 10^-9 s⁻¹, or at about 10^-8 s⁻¹ if that product, which can fall back, is used up at once. On SiOCH that reaction may have an easier way than the one that is given, so the rate may be too low. Its calculated uptake is at least tenfold faster on oxidised W by r²SCAN+rVV10, but left undecided between the two by rev-vdW-DF2, optB88-vdW and HSE06-D3(BJ)."}}